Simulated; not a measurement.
{"formula": "Co2B", "space_group": "Pnma", "property": "surface energy and work function", "of": {"face": "(0 0 1)", "termination": "Co, with B at 0.35 Å beneath it as cut"}, "method": {"name": "r²SCAN on a slab", "program": "dft", "known_error": "In our r²SCAN tests on four faces of Fe and Ni, work functions were 0.25 to 1.0 eV too low, and Fe's mean surface energy matched measurement; other magnets' are untested."}, "notes": ["The slab was started in the crystal's magnetic order, and no other was tried at the face.", "The surface stress is rough: in our test on one face of a metal, it went from 0.8 to 1.9 N/m with the mesh and the thickness.", "The moments are sizes, for each element's outermost atoms, however deep those lie. Each is within a sphere whose radius is about 0.4 of its atom's shortest bond, so a change in that bond at the face changes the value by that alone.", "The cut breaks 47.0 Co–Co (2.46 to 2.75 Å) and 35.3 Co–B (2.03 to 2.40 Å) bonds per nm², for the two new faces together.", "The slab is bare and stoichiometric. A learned potential (PET-OMat) chose its cut and starting positions, from which r²SCAN relaxed it. A reconstruction may have been missed, and no other thickness was tried.", "The remaining notes are on the crystal's structure and ground state.", "r²SCAN puts the magnetic metals Cr, Fe and Co too low in energy beside many of their compounds, so one that has been made can seem unstable, most of all where that element is among its competing phases.", "r²SCAN can give a metal moments that are too large, or that the real one lacks, and can choose the wrong order."], "caution": "The crystal's structure or ground state is in some doubt; see the notes after the results.", "values": {"surface_energy_J_per_m2": 2.49, "work_function_eV": 4.67, "tensile_surface_stress_averaged_over_directions_N_per_m": 2.0, "outer_atoms_move_out_from_slab_middle_A": {"Co": -0.15}, "moment_within_spheres_of_topmost_atoms_μB": {"Co": 1.66}, "their_moment_within_spheres_in_the_crystal_μB": {"Co": 1.44}}, "structure": {"cell": {"a": 5.15, "b": 3.302, "c": 6.127}, "sites": [["Co", "4c", 0.02, 0.25, 0.1723], ["Co", "4c", 0.1489, 0.25, 0.5659], ["B", "4c", 0.2534, 0.25, 0.8847]], "relaxed_in": "r²SCAN", "starting_structure": "a calculated one from the Alexandria database", "slab": {"atoms": 24, "thickness_A": 12.3, "surface_cell": {"a": 3.3, "b": 5.15, "gamma": 90.0}}}, "ground_state": {"method": "r²SCAN", "program": "dft", "energy_above_hull_meV_per_atom": 104, "magnetic_order": "ferromagnetic"}, "notes_on_the_results": {"notes": ["The remaining notes are on the crystal's structure and ground state.", "Another structure of this formula, a measured one (COD 1511063) in space group I4/mcm, lies 95 meV per atom below the crystal."]}, "run_times": {"this_property": ["The learned potential PET-OMat, first guess at the structure, which DFT may not use (12 atoms): 16 s on 4 vCPUs (Intel Xeon).", "The learned potential PET-OMat, screening and relaxations of candidate slabs, 3 runs (at most 96 atoms): from 60 s (1 face) to 2.1 min (13 faces) on 16 vCPUs, summing to 4.3 min.", "r²SCAN relaxation in a fixed cell, 4 runs (spin-polarised, cell with vacuum): from 70 s (24 atoms, 77 k-points, 6 steps) to 12 min (48 atoms, 36 k-points, 7 steps) on 16 vCPUs (Intel Xeon), summing to 22 min.", "r²SCAN single point, 8 runs (spin-polarised): from 34 s (12 atoms, 2,057 k-points) to 5.2 min (72 atoms, 63 k-points, cell with vacuum) on 16 vCPUs, summing to 17 min.", "Together these used 12 vCPU-hours.", "These runs were for 4 cuts of its faces together."]}}